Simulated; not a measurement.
{"formula": "Na3Tl2RuO6", "space_group": "C2/m", "property": "electric field gradients and quadrupole couplings", "method": {"name": "r²SCAN", "program": "dft", "known_error": "In our tests on 74 crystals, none a known magnet or with a U, 83 quadrupole couplings lay typically 10% from the measured ones, but small ones can be far off, and in four salts with nearly degenerate d orbitals Fe's Mössbauer splittings were mostly 1.6 to 3 times too large."}, "notes": ["The gradients are for atoms at rest. Vzz is the tensor's principal value of largest size. A coupling is the size of eQVzz/h, for the isotope's tabulated quadrupole moment Q (Stone, IAEA, INDC(NDS)-0833, 2021). A site's number counts its element's sites in the structure's order.", "Spin–orbit coupling is left out, which can move the gradients at and beside Tl. In our tests it moved some heavy elements' by next to nothing, and Bi's in Bi₂Se₃ by over half.", "We haven't compared a gradient at Tl with measurement, so the known error doesn't cover it.", "The gradients are those of the magnetic state, whose order, uneven filling of the orbitals or slight distortion can give a site a gradient or an asymmetry that the structure's symmetry forbids. Where it makes a site's atoms differ, the largest is given. An NQR line leaves out the hyperfine field of that order, which would split it.", "The remaining notes are on the crystal's structure and ground state.", "Without a U, r²SCAN can turn an insulating oxide or halide with moments into a metal.", "The magnetic orders were compared without spin–orbit coupling, which is strong on Ru, and can change which is lowest.", "r²SCAN can give a metal moments that are too large, or that the real one lacks, and can choose the wrong order."], "caution": "Some of these results are doubtful; see the notes after them.", "structure": {"cell": {"a": 5.847, "b": 10.108, "c": 5.653, "beta": 110.67}, "sites": [["Na", "2a", 0, 0, 0], ["Na", "4g", 0, 0.3394, 0], ["Tl", "4h", 0, 0.1676, 0.5], ["Ru", "2d", 0, 0.5, 0.5], ["O", "4i", 0.2836, 0, 0.7055], ["O", "8j", 0.2134, 0.357, 0.716]], "relaxed_in": "r²SCAN", "starting_structure": "a calculated one from the Alexandria database"}, "values": {"sites": {"Na1": {"Vzz_1e21_V_per_m2": 1.84, "asymmetry": 0.72, "Vzz_axis": "at 87° to its shortest bond (to O)", "isotope": "23Na", "quadrupole_coupling_size_MHz": 4.63, "highest_NQR_line_MHz": 2.51}, "Na2": {"Vzz_1e21_V_per_m2": -1.05, "asymmetry": 0.22, "Vzz_axis": "towards a neighbouring O", "isotope": "23Na", "quadrupole_coupling_size_MHz": 2.63, "highest_NQR_line_MHz": 1.33}, "Tl": {"Vzz_1e21_V_per_m2": 16.4, "asymmetry": 0.29}, "Ru": {"Vzz_1e21_V_per_m2": 5.25, "asymmetry": 0.06, "isotope": "101Ru", "quadrupole_coupling_size_MHz": 58.4, "highest_NQR_line_MHz": 17.5}, "O1": {"Vzz_1e21_V_per_m2": -3.65, "asymmetry": 0.65, "isotope": "17O", "quadrupole_coupling_size_MHz": 2.26, "highest_NQR_line_MHz": 0.634}, "O2": {"Vzz_1e21_V_per_m2": 3.06, "asymmetry": 0.96, "isotope": "17O", "quadrupole_coupling_size_MHz": 1.89, "highest_NQR_line_MHz": 0.504}}}, "ground_state": {"method": "r²SCAN", "program": "dft", "energy_above_hull_meV_per_atom": 43, "magnetic_order": "ferromagnetic"}, "notes_on_the_results": {"notes": ["At Tl, Ru, O1 and O2, a coarser mesh of k-points may change the gradient by up to a quarter, or by 0.04 × 10²¹ V/m² where it is small.", "Where the asymmetry is near 1, Vzz's sign and axis say little."]}, "run_times": {"this_property": ["r²SCAN single point with electric field gradients, 2 runs (12 atoms, spin-polarised): 64 s (600 k-points) and 85 s (11×11×11 k-mesh) on 16 vCPUs (Intel Xeon)."]}}